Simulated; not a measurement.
{"formula": "C8H7O2RbTe", "space_group": "P2_1/c", "property": "effective masses", "method": {"name": "r²SCAN+rVV10 without spin–orbit coupling or phonons, as the bare bands' conductivity masses, averaged over each edge's carriers at 300 K", "program": "The DFT code and BoltzTraP2 26.3.1"}, "notes": ["The layers lie in the ab plane.", "A carrier's mass is the harmonic mean over directions.", "The distance to the next band is the least at one k-point, among the states within 0.1 eV of the edge.", "Spin–orbit coupling on its heavy atoms can change the masses markedly.", "Coordinates of k are in the reciprocal axes of the conventional cell.", "The remaining notes are on the crystal's structure and ground state.", "The gap in r²SCAN+rVV10 is typically 20 to 30% too narrow, by our tests."], "caution": "Some of these results are doubtful; see the notes after them.", "values": {"electron_mass_mₑ": 7.2, "electron_masses_by_direction_mₑ": {"at 3° from a": 4.0, "along b": 8.1, "at 3° from the normal to the ab plane": 25}, "electron_mass_within_layers_mₑ": 5.3, "electron_density_of_states_mass_mₑ": 7.9, "effective_density_of_conduction_states_at_300_K_per_cm3": 5.6e+20, "conduction_bottom_at": "near k = (0.5, 0.4, 0)", "distance_to_the_next_conduction_band_eV": 0.0, "hole_mass_mₑ": 2.5, "hole_masses_by_direction_mₑ": {"at 18° from the normal to the ab plane": 1.2, "along b": 2.9, "at 18° from a": 33}, "hole_mass_within_layers_mₑ": 4.5, "hole_density_of_states_mass_mₑ": 4.0, "effective_density_of_valence_states_at_300_K_per_cm3": 2e+20, "valence_top_at": "Γ", "distance_to_the_next_valence_band_eV": 0.0}, "structure": {"cell": {"a": 5.312, "b": 7.883, "c": 22.956, "beta": 95.85}, "sites": [["Rb", "4e", 0.2026, 0.2293, 0.0096], ["H", "4e", 0.1327, 0.712, 0.197], ["H", "4e", 0.1303, 0.251, 0.7232], ["H", "4e", 0.196, 0.6471, 0.105], ["H", "4e", 0.371, 0.721, 0.5606], ["H", "4e", 0.4324, 0.7131, 0.6387], ["H", "4e", 0.4592, 0.4768, 0.2274], ["H", "4e", 0.499, 0.6738, 0.3126], ["C", "4e", 0.0074, 0.1882, 0.806], ["C", "4e", 0.0382, 0.0821, 0.8547], ["C", "4e", 0.1589, 0.1669, 0.7606], ["C", "4e", 0.218, 0.5499, 0.3571], ["C", "4e", 0.2588, 0.6604, 0.4095], ["C", "4e", 0.2876, 0.7294, 0.6018], ["C", "4e", 0.3394, 0.0386, 0.7626], ["C", "4e", 0.3633, 0.5707, 0.3103], ["O", "4e", 0.1052, 0.5949, 0.5994], ["O", "4e", 0.2798, 0.597, 0.4592], ["Te", "4e", 0.2647, 0.5752, 0.8942]], "relaxed_in": "r²SCAN+rVV10", "starting_structure": "a measured one from the Crystallography Open Database"}, "ground_state": {"method": "r²SCAN+rVV10", "program": "dft", "energy_above_hull_meV_per_atom": 238, "magnetic_order": "none"}, "notes_on_the_results": {"notes": ["A check of the slopes at some points suggests that the interpolation makes the holes about 8% too heavy.", "The remaining notes are on the crystal's structure and ground state.", "Its volume ends 6% smaller than in the measured structure from which it began. The calculation leaves out thermal and zero-point expansion."], "on_the_method": {"known_error": "We have no test on bands as narrow as its electrons', whose masses depend strongly on the functional, and whose real carriers often hop as small polarons, while in our tests the holes' masses of nine semiconductors were 13% off HSE06's."}}, "run_times": {"this_property": ["r²SCAN+rVV10 single point with band energies, 7 runs (76 atoms, 15 k-points): from 12 s (bands at 1 k-point) to 2.0 min (bands at 320 k-points) on 16 vCPUs, summing to 7.7 min.", "BoltzTraP2, band interpolation and Boltzmann transport (76 atoms, 8 bands, 622 irreducible k-points): 7 s on 4 vCPUs (AMD EPYC).", "Together these used 2.1 vCPU-hours."]}}